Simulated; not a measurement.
{"formula": "Mg3Pd2Au3", "space_group": "Pmmm", "property": "Bader charges", "method": {"name": "r²SCAN, with Bader's analysis of the density", "program": "our DFT code", "known_error": "In our tests on over 100 crystals, our DFT code's and VASP's mean charges of an element differed by 0.01 e in the median, and by about 0.3 e at most, in perchlorates, where our DFT code's match a calculation with all the electrons."}, "notes": ["Sites are numbered by element in the order of the structure's list, and are given only where an element's atoms differ by 0.05 e or more.", "A Bader charge is not an oxidation state: in a salt it's usually smaller, and in an alloy it also counts how the atoms share the space.", "Our own script averages the atoms' charges, and gives any maximum of the density on a bond between two like atoms of a non-metal or metalloid to those atoms.", "Electrons between the atoms, as in an electride, count as an atom's unless the density has a maximum there.", "The values leave out spin–orbit coupling."], "structure": {"cell": {"a": 4.102, "b": 4.134, "c": 7.76}, "sites": [["Mg", "1a", 0, 0, 0], ["Mg", "1c", 0, 0, 0.5], ["Mg", "1f", 0.5, 0.5, 0], ["Pd", "2s", 0.5, 0, 0.24], ["Au", "1h", 0.5, 0.5, 0.5], ["Au", "2r", 0, 0.5, 0.2412]], "relaxed_in": "r²SCAN", "starting_structure": "a calculated one from the Alexandria database"}, "values": {"mean_charges_e": {"Mg": 1.6, "Pd": -0.89, "Au": -1.01}, "charges_of_unlike_sites_e": {"Au1": -0.65, "Au2": -1.19}, "mean_basin_volumes_Å3": {"Mg": 5.6, "Pd": 21.8, "Au": 23.8}}, "ground_state": {"method": "r²SCAN", "program": "our DFT code", "energy_above_hull_meV_per_atom": 23, "magnetic_order": "none"}, "run_times": {"this_property": ["Our DFT code, r²SCAN single point with Bader charges (8 atoms, 648 k-points): 51 s on 4 vCPUs (Intel Xeon)."]}}